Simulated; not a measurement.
{"formula": "K2VO2F3", "space_group": "Pnma", "property": "effective masses", "method": {"name": "r²SCAN without spin–orbit coupling or phonons, as the bare bands' conductivity masses, averaged over each edge's carriers at 300 K", "program": "The DFT code and BoltzTraP2 26.3.1"}, "notes": ["A carrier's mass is the harmonic mean over directions.", "The distance to the next band is the least at one k-point, among the states within 0.1 eV of the edge.", "A density-of-states mass gives the effective density of states at 300 K, and can lie under the conductivity mass where a band isn't parabolic.", "Values are capped at 50 mₑ. A heavier mass is only rough, and the interpolation's noise can make it far too light.", "The remaining notes are on the crystal's structure and ground state.", "In a chromate or an alkali metal's vanadate, the gap in r²SCAN can be too wide, as four were by 15 to 23% in our tests."], "caution": "Some of these results are doubtful; see the notes after them.", "values": {"electron_mass_mₑ": 13, "electron_masses_by_direction_mₑ": {"along b": 8.8, "along a": 9.8, "along c": "over 50"}, "electron_density_of_states_mass_mₑ": 11, "effective_density_of_conduction_states_at_300_K_per_cm3": 9.6e+20, "conduction_bottom_at": "Γ", "distance_to_the_next_conduction_band_eV": 0.0, "hole_mass_mₑ": 5.1, "hole_masses_by_direction_mₑ": {"along b": 1.8, "along a": 34, "along c": "over 50"}, "hole_density_of_states_mass_mₑ": 7.5, "effective_density_of_valence_states_at_300_K_per_cm3": 5.1e+20, "valence_top_at": "Γ", "distance_to_the_next_valence_band_eV": 0.0}, "structure": {"cell": {"a": 7.301, "b": 5.643, "c": 11.335}, "sites": [["K", "4c", 0.0273, 0.25, 0.2147], ["K", "4c", 0.3128, 0.25, 0.9113], ["V", "4c", 0.2973, 0.25, 0.5713], ["O", "8d", 0.1758, 0.0226, 0.6137], ["F", "4a", 0, 0, 0], ["F", "4c", 0.2273, 0.25, 0.4105], ["F", "4c", 0.4677, 0.25, 0.6934]], "relaxed_in": "r²SCAN", "starting_structure": "a calculated one from the Materials Project"}, "ground_state": {"method": "r²SCAN", "program": "dft", "energy_above_hull_meV_per_atom": 0, "magnetic_order": "none"}, "notes_on_the_results": {"notes": ["Electrons, whose edge lies at Γ: 8.80 mₑ along b, 9.81 along a and 83 along c, with a harmonic mean of 13.2. Their density-of-states mass, with all bands and valleys, is 11.3 mₑ. At the edge's own wavevector, the next band lies 0.02 eV higher. Among the states within 0.1 eV of the edge, that vertical distance falls to zero.", "Holes, whose edge lies at Γ: 1.84 mₑ along b, 33.9 along a and 70 along c, with a harmonic mean of 5.12. Their density-of-states mass, with all bands and valleys, is 7.46 mₑ. At the edge's own wavevector, the next band lies 0.04 eV lower. Among the states within 0.1 eV of the edge, that vertical distance falls to zero."], "on_the_method": {"known_error": "We have no test on bands as narrow as its electrons' and holes', whose masses depend strongly on the functional, and whose real carriers often hop as small polarons."}}, "run_times": {"this_property": ["r²SCAN single point with band energies, 5 runs (32 atoms, 24 k-points): from 12 s (bands at 28 k-points) to 50 s (bands at 320 k-points) on 16 vCPUs (AMD EPYC), summing to 2.8 min.", "BoltzTraP2, band interpolation and Boltzmann transport (32 atoms, 14 bands, 246 irreducible k-points): 4 s on 4 vCPUs (AMD EPYC).", "Together these used 45 vCPU-minutes."]}}